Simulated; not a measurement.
{"formula": "La6AuSn2", "space_group": "P-62m", "property": "electric field gradients and quadrupole couplings", "method": {"name": "r²SCAN", "program": "dft", "known_error": "These runs use the DFT code's usual PAW data, as the ground state did."}, "notes": ["The gradients are for atoms at rest. Vzz is the tensor's principal value of largest size. A coupling is the size of eQVzz/h, for the isotope's tabulated quadrupole moment Q (Stone, IAEA, INDC(NDS)-0833, 2021). A site's number counts its element's sites in the structure's order.", "Spin–orbit coupling is left out, which can move the gradients at and beside Au and Sn. In our tests it moved some heavy elements' by next to nothing, and Bi's in Bi₂Se₃ by over half.", "The gradients are those of the magnetic state, whose order, uneven filling of the orbitals or slight distortion can give a site a gradient or an asymmetry that the structure's symmetry forbids. Where it makes a site's atoms differ, the largest is given. An NQR line leaves out the hyperfine field of that order, which would split it.", "The remaining notes are on the crystal's structure and ground state.", "r²SCAN can give a metal moments that are too large, or that the real one lacks, and can choose the wrong order."], "caution": "Some of these results are doubtful; see the notes after them.", "values": {"sites": {"La1": {"Vzz_1e21_V_per_m2": 12.1, "asymmetry": 0.05, "isotope": "139La", "quadrupole_coupling_size_MHz": 60.5, "highest_NQR_line_MHz": 13.0}, "La2": {"Vzz_1e21_V_per_m2": 1.15, "asymmetry": 0.29, "isotope": "139La", "quadrupole_coupling_size_MHz": 5.75, "highest_NQR_line_MHz": 1.22}, "Au": {"Vzz_1e21_V_per_m2": 5.71, "asymmetry": 0.0, "Vzz_axis": "along c", "isotope": "197Au", "quadrupole_coupling_size_MHz": 75.5, "highest_NQR_line_MHz": 37.8}, "Sn": {"Vzz_1e21_V_per_m2": 3.8, "asymmetry": 0.0}}}, "structure": {"cell": {"a": 8.709, "c": 4.542}, "sites": [["La", "3f", 0.4125, 0, 0], ["La", "3g", 0.7524, 0, 0.5], ["Au", "1a", 0, 0, 0], ["Sn", "2d", "1/3", "2/3", 0.5]], "relaxed_in": "r²SCAN", "starting_structure": "a calculated one from the Alexandria database"}, "ground_state": {"method": "r²SCAN", "program": "dft", "energy_above_hull_meV_per_atom": 14, "magnetic_order": "ferromagnetic"}, "notes_on_the_results": {"notes": ["By Löwdin's projections in the DFT code, Au's d orbitals hold 9.50 electrons, and dxy + dx²−y² − (dxz + dyz)/2 − dz² is +0.05, with z along the axis of Vzz. These counts move charge from anions to cations, so they compare only between sites with like neighbours, and to about 0.03 electron. A positive imbalance makes Vzz more positive, but uneven p orbitals, which aren't counted, often outweigh it.", "The gradient at Au is less sure than the known error says. Those of linear gold(I) were 11 to 38% too small, and those of square-planar gold(III) up to 1.9 mm/s off, most of all where the measured one is near zero.", "At La1, La2 and Sn, a coarser mesh of k-points may change the gradient by up to a quarter, or by 0.04 × 10²¹ V/m² where it is small."]}, "run_times": {"this_property": ["r²SCAN single point with electric field gradients (9 atoms, 1,800 k-points, spin-polarised): 3.0 min on 16 vCPUs (Intel Xeon).", "r²SCAN single point with electric field gradients on a coarser k-mesh as a check (9 atoms, 896 k-points, spin-polarised): 5.9 min on 4 vCPUs (Intel Xeon).", "r²SCAN single point (9 atoms, 396 k-points, spin-polarised): 2.8 min on 4 vCPUs (AMD EPYC).", "Together these used 83 vCPU-minutes."]}}